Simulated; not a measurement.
{"material": "amorphous SiO₂/largely crystalline HfO₂ with an oxide layer of 75% Ta and 25% Nb", "family": "dipole layers between amorphous silica and largely crystalline hafnia", "design": {"dopant": "Ta", "codopant": "Nb", "share": 25}, "added_cations_1e14_per_cm2": {"Nb": 1.81, "Ta": 5.44}, "method": "Learned potentials made this structure. NEP89 quenched the two films, and PET-MAD relaxed them, and then, with every mass set to 25 u, melted the middle of the stack at 5000 K, held it at 3200 K for 4.5 ps, cooled it to 1400 K in 9 ps and then to 100 K, and relaxed it. r²SCAN at 500 eV (PAW, Γ point, dipole correction) then relaxed it for up to 12 steps, towards 0.12 eV/Å. Atoms tagged 0 stayed where the potentials put them, and those tagged 2 moved as one body. The undoped stacks' and crystalline oxides' values were calculated beforehand in the DFT code, with the same PAW files. A threshold shift is the vacuum step of a blank, which is the same stack with a layer of HfO₂, less this stack's.", "check_against_measurements": "This method missed its check: for six elements, differences between mean shifts were 0.32 V off, where 0.25 was allowed and predicting no change gives 0.44. That supports a large change's direction, and not its size. The other quantities are unchecked. No measured shift was compared for Nb.", "limits": "There is no silicon channel, gate metal or fixed charge, and the layer was put at the interface by hand. The potentials have no explicit long-range electrostatics. PET-MAD's energies favour large dipoles more than r²SCAN's do, so it probably exaggerates differences between layers. The slab's free faces can set its gap. The melt's height is fixed by an assumed volume for each oxide, which the added thickness mostly repeats.", "note": "This is one small glass. Its step scatters from glass to glass by 0.6 to 1.2 V, depending on the layer, so only the mean of many is a prediction. A state's shares are as the DFT code divides it among the atoms, and another division would give other shares.", "zero_of_the_shifts": "The blank only adds HfO₂ to HfO₂, which should shift nothing, yet its vacuum step lies 0.26 ± 0.05 V from that of the stack with no layer, for an unknown cause. So the zero of these shifts is unsure by about that much, and those from the blank were mostly more negative than the measured ones. This layer's mean shift is negative from the blank and positive from the stack with no layer, so the calculation doesn't show which way it moves a threshold.", "threshold_shift_of_all_cells_V": {"mean": -0.196, "standard_error": 0.076, "cells": 127, "mean_from_the_stack_with_no_layer": 0.067}, "r2SCAN": {"vacuum_step_hafnia_less_silica_eV": -1.647, "slab_gap_eV": 3.947, "highest_filled_state_shares": {"Si": 0.0, "O": 0.95, "Hf": 0.02, "Ta": 0.01, "Nb": 0.01}, "lowest_empty_state_shares": {"Si": 0.01, "O": 0.33, "Hf": 0.03, "Ta": 0.28, "Nb": 0.36}, "threshold_shift_V": 0.121, "largest_force_left_eV_per_angstrom": 0.109, "dopants": {"Nb": {"effective_coordination_number": 4.3, "oxygen_bond_angstrom": 1.892, "share_of_its_oxygens_on_Si": 0.0, "share_of_its_oxygens_on_Hf": 0.56}, "Ta": {"effective_coordination_number": 4.93, "oxygen_bond_angstrom": 1.934, "share_of_its_oxygens_on_Si": 0.21, "share_of_its_oxygens_on_Hf": 0.57}}, "Si_O_Si_bridges": 44, "oxygens_on_one_Si": 8, "O_O_bonds": 0}, "structure_from_the_learned_potentials": {"cell_angstrom": [10.5, 10.5, 30.0], "elements": "Si Si O O Si O Si O Si Si O O O O O O Si O O Si O O Si O O O O O Si O O O O Si O O Si Si O O Si O Si Si O O Si Si O O O O O O Si O O O O O O O Si O O Si O Si Si O O Si O O O Hf Hf O Hf Hf O Hf Hf O O O O O O Hf O O O O O O O O O Hf Hf O O O Hf Hf O O O Hf O O O O Hf O Hf O O Hf Hf O Hf Hf Hf Hf O O O O O Hf O Hf O O O O O Hf O O O Hf O Ta O Ta O O Ta O Ta O O Nb O O O O Nb O O O O O O O O O Ta Ta", "tags": "1010111100011110001000011011000000011001111000111010100111000110000100011122122211121221221112212221211211121222212111221211212111222211212111221111111111111111111111111111", "positions_angstrom": [[0.541, 3.852, 11.881], [3.743, 7.962, 6.266], [9.56, 7.578, 13.376], [6.683, 7.696, 8.161], [9.459, 6.427, 12.174], [1.203, 7.771, 9.576], [7.022, 10.259, 11.748], [2.724, 5.634, 9.331], [7.82, 4.75, 7.319], [2.595, 2.684, 7.595], [5.491, 1.182, 6.432], [3.425, 0.064, 13.075], [3.866, 5.322, 12.506], [7.211, 8.663, 12.098], [6.396, 10.008, 10.272], [7.615, 5.301, 8.837], [2.109, 6.927, 8.575], [10.08, 1.79, 8.432], [6.114, 6.761, 10.586], [6.416, 6.373, 9.045], [4.412, 10.348, 8.394], [3.906, 3.559, 7.914], [4.159, 0.345, 6.858], [10.458, 0.072, 13.036], [4.43, 8.552, 11.616], [9.396, 4.462, 7.155], [4.368, 2.635, 12.748], [4.302, 1.006, 10.734], [6.806, 7.455, 6.549], [1.114, 6.364, 7.443], [6.284, 1.548, 8.929], [2.072, 2.208, 9.031], [2.573, 7.153, 5.414], [4.028, 4.717, 9.035], [5.128, 5.672, 8.382], [0.033, 3.436, 10.39], [10.111, 8.07, 9.698], [6.64, 1.864, 7.363], [7.368, 5.939, 6.293], [2.106, 3.531, 11.907], [3.142, 9.02, 12.579], [0.194, 5.384, 12.225], [0.504, 10.136, 11.58], [9.496, 8.738, 6.621], [3.752, 9.564, 5.966], [1.523, 3.654, 6.922], [4.469, 1.066, 12.355], [0.59, 2.096, 9.652], [4.362, 3.942, 10.413], [0.493, 5.216, 5.226], [8.036, 5.872, 12.742], [6.892, 3.44, 7.086], [10.269, 2.934, 13.002], [9.544, 8.254, 8.182], [1.056, 6.641, 5.851], [9.389, 6.938, 10.619], [9.947, 9.408, 10.58], [0.806, 1.013, 10.804], [3.296, 7.754, 7.83], [2.926, 1.389, 6.705], [8.011, 1.134, 6.966], [1.786, 9.171, 11.724], [3.686, 3.874, 11.894], [10.473, 7.84, 5.669], [5.292, 7.533, 5.933], [9.605, 1.288, 6.938], [10.063, 10.273, 6.556], [5.294, 0.471, 9.583], [0.107, 3.94, 6.218], [7.954, 8.522, 6.079], [10.096, 2.412, 5.829], [5.834, 7.764, 11.805], [3.06, 0.717, 18.965], [5.102, 8.258, 18.82], [1.9, 4.083, 22.957], [8.62, 0.582, 24.339], [4.48, 1.512, 17.435], [4.618, 7.588, 22.764], [3.373, 0.584, 24.348], [6.034, 2.334, 23.238], [7.791, 4.282, 18.908], [1.736, 9.438, 19.429], [7.059, 9.283, 18.953], [9.871, 4.087, 22.753], [0.5, 2.37, 21.106], [9.87, 0.585, 22.757], [4.669, 2.338, 24.715], [3.216, 9.432, 20.806], [4.619, 0.588, 22.761], [0.787, 5.834, 23.239], [0.543, 5.802, 21.129], [8.28, 0.733, 11.886], [5.866, 2.32, 21.093], [9.868, 7.586, 22.754], [1.899, 7.586, 22.959], [3.975, 10.488, 16.322], [9.917, 2.337, 24.713], [7.477, 9.335, 24.763], [7.477, 5.83, 24.768], [9.497, 4.22, 20.656], [6.034, 9.334, 23.241], [5.641, 0.615, 18.986], [3.029, 7.888, 13.687], [2.226, 2.335, 24.774], [9.541, 7.526, 20.695], [9.578, 0.592, 20.59], [3.271, 2.24, 20.948], [2.228, 9.335, 24.773], [0.449, 9.314, 21.097], [3.372, 7.585, 24.35], [7.149, 0.584, 22.947], [4.619, 4.092, 22.763], [1.899, 0.585, 22.96], [0.354, 4.188, 19.105], [0.786, 2.334, 23.242], [8.494, 5.891, 20.926], [4.133, 6.284, 14.185], [5.34, 5.821, 20.974], [9.918, 9.331, 24.713], [8.623, 7.581, 24.34], [7.019, 2.361, 19.361], [7.476, 2.332, 24.762], [4.411, 0.552, 20.64], [4.522, 7.689, 20.668], [0.785, 9.334, 23.242], [1.812, 2.44, 19.53], [7.149, 4.085, 22.948], [5.131, 3.205, 18.824], [8.482, 9.194, 20.486], [8.659, 9.536, 17.447], [7.146, 7.582, 22.955], [3.372, 4.084, 24.35], [9.918, 5.832, 24.71], [8.622, 4.082, 24.338], [0.326, 7.478, 19.095], [7.534, 2.516, 13.828], [4.669, 5.835, 24.725], [7.613, 7.196, 18.614], [2.226, 5.835, 24.77], [4.511, 3.96, 20.651], [6.232, 9.383, 17.001], [4.481, 7.391, 15.901], [4.671, 9.337, 24.719], [6.032, 5.832, 23.246], [8.497, 2.464, 20.779], [7.23, 5.657, 17.595], [8.092, 0.698, 19.149], [4.302, 8.764, 17.057], [2.353, 5.705, 17.649], [0.555, 0.644, 19.207], [9.184, 1.478, 13.426], [2.751, 7.054, 20.084], [3.673, 4.504, 16.978], [3.122, 4.942, 15.312], [2.568, 8.674, 17.8], [7.759, 10.366, 16.141], [6.636, 1.478, 16.581], [2.765, 2.913, 17.611], [5.821, 9.354, 21.049], [5.393, 5.453, 17.52], [6.533, 3.337, 15.191], [9.121, 0.952, 15.23], [7.746, 6.614, 15.838], [5.922, 0.446, 12.724], [5.863, 7.176, 13.352], [7.714, 4.116, 16.363], [4.747, 3.007, 16.066], [2.746, 4.411, 19.91], [5.776, 4.855, 14.57], [7.629, 9.173, 14.655], [7.77, 7.328, 14.118], [1.473, 5.894, 19.32]]}, "structure_after_r2SCAN": {"cell_angstrom": [10.5, 10.5, 30.0], "elements": "Si Si O O Si O Si O Si Si O O O O O O Si O O Si O O Si O O O O O Si O O O O Si O O Si Si O O Si O Si Si O O Si Si O O O O O O Si O O O O O O O Si O O Si O Si Si O O Si O O O Hf Hf O Hf Hf O Hf Hf O O O O O O Hf O O O O O O O O O Hf Hf O O O Hf Hf O O O Hf O O O O Hf O Hf O O Hf Hf O Hf Hf Hf Hf O O O O O Hf O Hf O O O O O Hf O O O Hf O Ta O Ta O O Ta O Ta O O Nb O O O O Nb O O O O O O O O O Ta Ta", "tags": "1010111100011110001000011011000000011001111000111010100111000110000100011122122211121221221112212221211211121222212111221211212111222211212111221111111111111111111111111111", "positions_angstrom": [[0.587, 3.823, 11.887], [3.743, 7.962, 6.266], [9.643, 7.56, 13.34], [6.683, 7.696, 8.161], [9.501, 6.4, 12.151], [1.215, 7.784, 9.57], [7.075, 10.254, 11.74], [2.721, 5.63, 9.329], [7.82, 4.75, 7.319], [2.595, 2.684, 7.595], [5.491, 1.182, 6.432], [3.482, 0.022, 13.108], [3.962, 5.267, 12.6], [7.263, 8.663, 12.1], [6.441, 10.012, 10.265], [7.615, 5.301, 8.837], [2.109, 6.927, 8.575], [10.08, 1.79, 8.432], [6.153, 6.752, 10.597], [6.416, 6.373, 9.045], [4.412, 10.348, 8.394], [3.906, 3.559, 7.914], [4.159, 0.345, 6.858], [10.558, 0.039, 13.044], [4.494, 8.514, 11.666], [9.396, 4.462, 7.155], [4.395, 2.596, 12.742], [4.314, 0.956, 10.74], [6.806, 7.455, 6.549], [1.114, 6.364, 7.443], [6.284, 1.548, 8.929], [2.072, 2.208, 9.031], [2.573, 7.153, 5.414], [4.028, 4.717, 9.035], [5.128, 5.672, 8.382], [0.04, 3.36, 10.429], [10.118, 8.049, 9.693], [6.64, 1.864, 7.363], [7.368, 5.939, 6.293], [2.156, 3.54, 11.897], [3.21, 8.969, 12.632], [0.231, 5.354, 12.209], [0.573, 10.07, 11.586], [9.496, 8.738, 6.621], [3.752, 9.564, 5.966], [1.523, 3.654, 6.922], [4.501, 1.028, 12.357], [0.602, 2.045, 9.655], [4.39, 3.965, 10.421], [0.493, 5.216, 5.226], [8.091, 5.861, 12.742], [6.892, 3.44, 7.086], [10.358, 2.91, 13.036], [9.544, 8.254, 8.182], [1.056, 6.641, 5.851], [9.414, 6.888, 10.589], [9.972, 9.348, 10.633], [0.865, 0.922, 10.762], [3.296, 7.754, 7.83], [2.926, 1.389, 6.705], [8.011, 1.134, 6.966], [1.85, 9.098, 11.768], [3.74, 3.857, 11.91], [10.473, 7.84, 5.669], [5.292, 7.533, 5.933], [9.605, 1.288, 6.938], [10.063, 10.273, 6.556], [5.312, 0.455, 9.582], [0.107, 3.94, 6.218], [7.954, 8.522, 6.079], [10.096, 2.412, 5.829], [5.903, 7.737, 11.836], [3.316, 0.695, 19.092], [5.373, 8.221, 18.938], [2.136, 4.061, 23.078], [8.856, 0.56, 24.46], [4.721, 1.474, 17.555], [4.854, 7.566, 22.885], [3.609, 0.562, 24.47], [6.27, 2.311, 23.36], [8.056, 4.247, 18.954], [2.001, 9.401, 19.555], [7.325, 9.254, 19.04], [10.107, 4.064, 22.874], [0.744, 2.349, 21.221], [10.106, 0.563, 22.878], [4.905, 2.315, 24.836], [3.483, 9.399, 20.917], [4.855, 0.566, 22.882], [1.023, 5.812, 23.36], [0.794, 5.782, 21.251], [8.349, 0.701, 11.924], [6.122, 2.296, 21.204], [10.104, 7.563, 22.875], [2.135, 7.564, 23.08], [4.223, 10.442, 16.457], [10.153, 2.314, 24.834], [7.713, 9.313, 24.884], [7.712, 5.808, 24.889], [9.756, 4.196, 20.767], [6.27, 9.312, 23.362], [5.897, 0.595, 19.095], [3.142, 7.849, 13.764], [2.462, 2.312, 24.895], [9.818, 7.498, 20.812], [9.832, 0.568, 20.703], [3.528, 2.208, 21.073], [2.464, 9.313, 24.894], [0.707, 9.293, 21.223], [3.608, 7.562, 24.472], [7.385, 0.562, 23.068], [4.855, 4.069, 22.884], [2.135, 0.562, 23.082], [0.616, 4.177, 19.216], [1.022, 2.312, 23.363], [8.751, 5.871, 21.0], [4.261, 6.253, 14.257], [5.6, 5.789, 21.106], [10.154, 9.308, 24.834], [8.859, 7.558, 24.461], [7.28, 2.338, 19.45], [7.712, 2.31, 24.883], [4.675, 0.522, 20.758], [4.791, 7.656, 20.786], [1.021, 9.311, 23.363], [2.076, 2.412, 19.658], [7.385, 4.062, 23.07], [5.379, 3.189, 18.932], [8.748, 9.149, 20.567], [8.908, 9.564, 17.494], [7.382, 7.56, 23.076], [3.608, 4.062, 24.471], [10.154, 5.809, 24.831], [8.858, 4.059, 24.459], [0.612, 7.459, 19.216], [7.626, 2.445, 13.891], [4.905, 5.813, 24.846], [7.888, 7.177, 18.647], [2.462, 5.813, 24.891], [4.768, 3.929, 20.772], [6.475, 9.35, 17.104], [4.712, 7.362, 15.967], [4.907, 9.314, 24.84], [6.268, 5.81, 23.367], [8.746, 2.455, 20.874], [7.506, 5.628, 17.643], [8.348, 0.666, 19.276], [4.563, 8.71, 17.166], [2.665, 5.693, 17.801], [0.81, 0.609, 19.332], [9.294, 1.436, 13.449], [3.017, 7.016, 20.243], [3.941, 4.473, 17.078], [3.313, 4.911, 15.436], [2.847, 8.627, 17.942], [7.969, 10.348, 16.198], [6.884, 1.462, 16.703], [3.025, 2.899, 17.745], [6.078, 9.335, 21.172], [5.666, 5.426, 17.6], [6.734, 3.328, 15.28], [9.299, 0.923, 15.253], [7.933, 6.598, 15.857], [5.967, 0.436, 12.708], [5.963, 7.154, 13.386], [7.975, 4.107, 16.384], [4.974, 2.964, 16.167], [2.988, 4.376, 20.078], [5.943, 4.829, 14.643], [7.753, 9.166, 14.688], [7.885, 7.319, 14.14], [1.749, 5.864, 19.441]]}, "run_times": ["melt and quench of 2 cells with the learned potential PET-MAD, 64 runs (172 atoms): 3,466 to 6,627 s each on 4 vCPUs (AMD EPYC, Intel Xeon).", "r²SCAN relaxation, 128 runs (172 atoms): 137 to 808 s each on 16 vCPUs (AMD EPYC, Intel Xeon).", "HSE06 single point, 4 runs (172 atoms): 474 to 618 s each on 16 vCPUs (AMD EPYC)."]}